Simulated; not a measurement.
{"formula": "WMoTe3Se", "space_group": "P-6m2", "property": "dielectric response", "method": {"name": "r²SCAN perturbation theory for the field, and r²SCAN+rVV10 finite displacements for the vibrations, at 0 K", "program": "dft", "known_error": "In our tests against measurements, in r²SCAN, electronic permittivities over 5, in transition metals' compounds, were typically 16% too high (12 crystals), and static ones under 20 in those compounds were 13% off (10, mostly measured at room temperature)."}, "notes": ["In our tests on crystals that have gaps under 1.5 eV and no Pb or Bi, the electronic permittivity was up to 40% off.", "The indices and the reflectance, at normal incidence, hold well below the gap and above the vibrations, and the polarisability is by Clausius and Mossotti's relation. A single permittivity is a mean over directions, and the single index and the reflectance follow from the mean electronic permittivity. The principal indices are listed lowest first, and the birefringence is their spread.", "Tensors have x along a and y in the plane of a and b, and a Born tensor is that of the atom at its site's listed position, with a row for each direction of the field. An element's sites are numbered in the structure's order.", "The listed frequencies are harmonic, at Γ and transverse, with each degenerate set given once. Stability away from Γ wasn't calculated.", "The static permittivity is for a cell that keeps its shape, so it leaves out any part from a piezoelectric strain.", "The remaining notes are on the crystal's structure and ground state.", "The ground state's two gaps alone don't show whether spin–orbit coupling has inverted the bands.", "With spin–orbit coupling a gap in r²SCAN+rVV10 is usually too narrow, unless the bands are inverted, so it needn't be nearer the real one than the gap without."], "caution": "Some of these results are doubtful; see the notes after them.", "values": {"static_permittivity": 15.3, "electronic_permittivity": 14.5, "ionic_permittivity": 0.8, "refractive_index": 3.8, "principal_refractive_indices": [2.815, 4.212, 4.212], "birefringence": 1.398, "reflectance_below_the_gap": 0.341, "electronic_polarisability_Å3_per_formula_unit": 28.5, "static_permittivity_tensor": [[18.9, 0, 0], [0, 18.9, 0], [0, 0, 8.05]], "electronic_permittivity_tensor": [[17.7, 0, 0], [0, 17.7, 0], [0, 0, 7.92]], "born_charges_e": [{"site": "W1", "mean": -0.94, "tensor": [[-0.94, 0, 0], [0, -0.94, 0], [0, 0, -0.95]]}, {"site": "W2", "mean": -2.08, "tensor": [[-2.6, 0, 0], [0, -2.6, 0], [0, 0, -1.04]]}, {"site": "Mo", "mean": -2.5, "tensor": [[-3.18, 0, 0], [0, -3.18, 0], [0, 0, -1.14]]}, {"site": "Te1", "mean": 1.25, "tensor": [[1.59, 0, 0], [0, 1.59, 0], [0, 0, 0.57]]}, {"site": "Te2", "mean": 1.25, "tensor": [[1.59, 0, 0], [0, 1.59, 0], [0, 0, 0.59]]}, {"site": "Te3", "mean": 1.03, "tensor": [[1.3, 0, 0], [0, 1.3, 0], [0, 0, 0.5]]}, {"site": "Se", "mean": 0.48, "tensor": [[0.47, 0, 0], [0, 0.47, 0], [0, 0, 0.48]]}], "infrared_active_frequencies_cm-1": [15, 23, 24, 36, 120, 177, 201, 230, 241, 249, 289, 294], "permittivity_that_each_adds": [0.0, 0.0, 0.0, 0.0, 0.0, 0.0, 0.17, 0.02, 0.56, 0.01, 0.01, 0.02], "other_optical_frequencies_cm-1": [16, 26, 120, 125, 165, 176, 183, 241, 248, 296], "highest_polar_longitudinal_frequency_cm-1": 296}, "structure": {"cell": {"a": 3.474, "c": 27.927}, "sites": [["W", "1a", 0, 0, 0], ["W", "1b", 0, 0, 0.5], ["Mo", "2h", "1/3", "2/3", 0.2433], ["Te", "2g", 0, 0, 0.1782], ["Te", "2g", 0, 0, 0.3085], ["Te", "2h", "1/3", "2/3", 0.4346], ["Se", "2h", "1/3", "2/3", 0.0576]], "relaxed_in": "r²SCAN+rVV10", "starting_structure": "a calculated one from the Alexandria database"}, "ground_state": {"method": "r²SCAN+rVV10", "program": "dft", "energy_above_hull_meV_per_atom": 34, "magnetic_order": "none"}, "notes_on_the_results": {"notes": ["The least direct gap is only 0.42 eV in r²SCAN+rVV10, whose gaps are usually too narrow, so the electronic permittivity and the figures that grow with it may be too large. In our tests r²SCAN's ε∞ was 7% above measurement in GaAs, but 29% in Cu₂O, whose band edge has d states.", "Of the 0.80 that the ions add to the mean permittivity, 0.56 comes from the vibration at 241 cm⁻¹ (kinetic energy 73% Mo and 27% Te) and 0.17 from that at 201 cm⁻¹ (58% W and 42% Te). The polar vibrations' mean frequency, weighted by what each adds and taken over inverse squares, is 231 cm⁻¹. That leaves out those under 201 cm⁻¹, which together add under 0.01.", "The lowest optical vibration's kinetic energy is 48% W, 27% Te and 25% Se, and the highest one's 73% Mo and 27% Te.", "The lowest frequency is too near zero to tell whether the crystal would distort, since for such a vibration a real one under 20 cm⁻¹ can't be told from an imaginary one.", "Spin–orbit coupling more than halves the gap in r²SCAN+rVV10, so these values, which leave it out, may be far off.", "The remaining notes are on the crystal's structure and ground state.", "In r²SCAN+rVV10, a gap as narrow as this crystal's is often half the real one, or less."]}, "run_times": {"this_property": ["r²SCAN+rVV10 finite-difference Γ-point phonons with their ground state (12 atoms, 242 k-points): 5.5 min on 16 vCPUs (Intel Xeon).", "r²SCAN DFPT permittivity and Born charges with their ground state (12 atoms, 242 k-points, 648-point k-mesh for the density and further k-points of its own for the field's response): 74 s on 16 vCPUs (AMD EPYC).", "Together these used 1.8 vCPU-hours."]}}